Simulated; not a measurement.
{"fragment": "cyclo[CCHCH(O)CHCH]", "formula": "C5H4O", "face": "Ru(10-11)", "about": "Part of a network of reactions for the thermal atomic layer deposition of Ru on itself. The slab was cut from the crystal at rev-vdW-DF2's lattice (a = 2.711, c = 4.276 Å), and is 6.5 Å thick, with its lowest 50% of atoms held. In rev-vdW-DF2 its surface energy is 10% above that of the lowest face that was tried, (0001). In rev-vdW-DF2's tests of this slab with Cl, CO and an adatom, a finer k-mesh than the energies' moved an energy of adsorption by up to 0.02 eV (1.0%), a wider cell (where the site was the same) by 0.008 eV (0.4%), and more held layers by 0.09 eV (4.8%), where the percentages are of those energies' mean size.", "method": "Plane-wave PAW DFT. rev-vdW-DF2 made the structures and vibrations, from starts that learned potentials proposed, and r²SCAN+rVV10, optB88-vdW and RPBE are single points on those structures. optB88-vdW is close kin to rev-vdW-DF2, so their agreement shows little, and RPBE has no dispersion, so it binds large fragments too weakly. A star marks what is adsorbed. Each fragment is alone in its cell on a clean face, where a film that grows is crowded and rough. Energies are electronic, with no zero-point energy unless they say so. The slab is Ru56, with its lowest 28 atoms held, in a cell of 0.93 nm² by 22.5 Å, with a dipole correction. Its k-mesh is 2×2 shifted for structures and 3×3 for energies, which are extrapolated from a Gaussian smearing of 0.2 eV. Each energy had a search for lower electronic states. rev-vdW-DF2's also tested for a magnet, and the other methods have spin only where it found one. Free molecules and solids were relaxed in rev-vdW-DF2 too, in cells and meshes of their own, and each method has one cutoff for them and the slab. Atoms count as bonded within 1.22 times the sum of their covalent radii plus 0.1 Å, and hollows of different stacking aren't told apart. Wavenumbers are with the slab held still, so by the reduced mass the stretch of a bond to one of its atoms is too low, by up to about half where that atom is much the lighter.", "search": "The learned potential PET-MAD relaxed 112 starts, which were made by docking it at random sites. It then tried 96 changes to the lowest. Another learned potential relaxed 144 more starts. DFT relaxed 4 of the proposed structures.", "known_errors": ["Against 9 binding energies of H, O and small molecules on Ru, Rh and Ir, derived from measurements, the mean absolute error was 0.33 eV (29% of the mean size) in rev-vdW-DF2, 0.49 (43%) in r²SCAN+rVV10, 0.33 (29%) in optB88-vdW and 0.29 (25%) in RPBE. In rev-vdW-DF2, all of them were too strong. RPBE's error is mostly that of NH₃ and two alkanes, which it binds too weakly or not at all. In rev-vdW-DF2, 7 differences between them of over 0.2 eV (0.61 on average) were 25% off, and 100% had the right sign. So rev-vdW-DF2 missed our pass mark (0.2 eV and 25%, with differences under 50% off and 85% right in sign). Trends between faces are barely tested. No measured case had a halogen, a precursor or a large ligand, or was on Mo or a compound.", "A random 75 early fragments were searched again, about three times as hard and from another seed. In rev-vdW-DF2 that found a state over 0.1 eV lower (3% of a mean formation energy) in 6 of them, by at most 0.8 eV. The larger ones among them had had about 50 to 65 starts on PET-MAD, where later ones have 112."], "first_starts_that_became_something_else_on_PET-MAD": {"cyclo[C(O)CHCCHCH]* + H*": 24, "CHCHCCHCHO*": 3, "cyclo[CCCHCH(O)CH]* + H*": 2, "cyclo[CCH(O)CHCCH]* + H*": 1, "others": 3}, "formation_energy_eV": {"reaction": "H2O(g) + 5 CH4(g) → cyclo[CCHCH(O)CHCH]* + 9 H2(g)", "rev-vdW-DF2": 4.43, "r²SCAN+rVV10": 4.95, "optB88-vdW": 4.54, "RPBE": 6.7, "range": "2.27 eV, 44% of their mean size (0.52 eV without RPBE)", "signs": "agree"}, "in_rev-vdW-DF2": {"bonded": "O to 1 Ru; C to 1 Ru (×2); C to 2 Ru (×2)", "bonds_to_the_slab_Å": {"O1–Ru(s)": [1.94], "C4–Ru(s)": [2.2], "C6–Ru(s)": [2.03, 2.22], "C7–Ru(s)": [2.22, 2.25], "C9–Ru(s)": [2.18]}, "own_bonds_Å": {"O1–C2": 1.41, "C2–C4": 1.54, "C4–C6": 1.43, "C6–C7": 1.49, "C2–C9": 1.53, "C7–C9": 1.45}, "bader_charge_e": -1.02, "bader_charges_e": {"O1": -0.94, "C2": 0.53, "C4": -0.14, "C6": -0.27, "C7": -0.23, "C9": -0.13}, "work_function_eV": {"clean": 5.2, "with_it": 4.73}, "d_band_centre_of_the_bonded_atoms_when_clean_eV": -1.38, "largest_move_of_a_slab_atom_Å": 0.15, "wavenumbers_cm-1": "115 189 209 327 346 382 431 471 550 574 712 749 793 828 848 884 934 965 997 1033 1103 1168 1205 1258 1270 1280 2612 2857 3057 3070", "poses_and_their_eV_above_it_on_the_structures_mesh": [["O to 1 Ru; C to 1 Ru (×2); C to 2 Ru (×2)", 0.0], ["O to 2 Ru; C to 1 Ru (×2); C to 2 Ru (×2)", 0.2], ["O to 2 Ru; C to 1 Ru (×3); C to 3 Ru", 0.31]], "structure_Å": "O1 0.00 0.00 1.99; C2 -1.33 -0.10 2.46; H3 -1.27 -0.09 3.57; C4 -2.23 1.03 1.94; H5 -2.15 2.03 2.37; C6 -3.44 0.47 1.42; C7 -3.37 -1.01 1.56; H8 -4.26 -1.59 1.96; C9 -2.04 -1.38 1.99; H10 -1.85 -2.31 2.52; Ru(s) 0.19 -0.20 0.06; Ru(s) -2.14 1.15 -0.25; Ru(s) -4.82 1.19 0.10; Ru(s) -2.11 -1.57 -0.18; Ru(s) -4.88 -1.61 0.00"}, "run_times": ["a search for a fragment's poses with the learned potential PET-MAD (66 atoms): 391 s on 16 vCPUs (AMD EPYC).", "relaxations with a learned potential, and not DFT (66 atoms): 26 s on one shared H100.", "rev-vdW-DF2 relaxation of a slab, 5 runs (56 to 66 atoms): 27 to 227 s each on 16 vCPUs (AMD EPYC, Intel Xeon).", "rev-vdW-DF2 single point on a slab, with a search for lower electronic states, 3 runs (56 to 66 atoms): 19 to 218 s each on 16 vCPUs (AMD EPYC).", "r²SCAN+rVV10 single point on a slab, with a search for lower electronic states, 2 runs (56 to 66 atoms): 134 to 184 s each on 16 vCPUs (AMD EPYC).", "optB88-vdW single point on a slab, with a search for lower electronic states, 2 runs (56 to 66 atoms): 45 to 105 s each on 16 vCPUs (AMD EPYC, Intel Xeon).", "RPBE single point on a slab, with a search for lower electronic states, 2 runs (56 to 66 atoms): 36 to 65 s each on 16 vCPUs (AMD EPYC, Intel Xeon).", "rev-vdW-DF2 force constants of an adsorbate by finite differences in the DFT code, 2 runs (66 atoms): 373 to 477 s each on 16 vCPUs (AMD EPYC)."]}